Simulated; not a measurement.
{"formula": "ZrNbMoIr", "space_group": "F-43m", "property": "Mössbauer parameters", "of": {"nucleus": "193Ir"}, "method": {"name": "r²SCAN", "program": "dft", "known_error": "In our tests its isomer shifts missed 7 measured ones by 0.12 mm/s on average, of a range of 2.5, but none was in an alloy."}, "notes": ["The parameters are for atoms at rest. They are calculated with harder PAW data than usual. Velocities are for the γ ray of 73 keV.", "The isomer shift is against Ir metal, from the density at the nucleus by a straight line that is fitted to the measured shifts of 7 sites. So few sites make the known error itself unsure, and five of them are complex ions, which we calculated in salts of our own choice.", "The values leave out spin–orbit coupling."], "values": {"sites": {"Ir": {"isomer_shift_mm_per_s": 1.44, "quadrupole_splitting_mm_per_s": 0}}}, "structure": {"cell": {"a": 6.487}, "sites": [["Zr", "4a", 0, 0, 0], ["Nb", "4b", 0.5, 0.5, 0.5], ["Mo", "4c", 0.25, 0.25, 0.25], ["Ir", "4d", 0.75, 0.75, 0.75]], "relaxed_in": "r²SCAN", "starting_structure": "a calculated one from the Alexandria database"}, "ground_state": {"method": "r²SCAN", "program": "dft", "energy_above_hull_meV_per_atom": 62, "magnetic_order": "none"}, "notes_on_the_results": {"notes": ["By Löwdin's projections, Ir's d orbitals hold 7.85 electrons. These counts move charge from anions to cations, so they compare only between sites with like neighbours, and to about 0.03 electron.", "The remaining notes are on the crystal's structure and ground state.", "Spin–orbit coupling takes the ground state's density of states at the Fermi level from 0.32 to 0.26 per eV per atom."]}, "run_times": {"this_property": ["r²SCAN single point with electric field gradients, 2 runs (4 atoms, 800 eV cutoff): 58 s (18×18×18 k-mesh) and 2.1 min (24×24×24 k-mesh) on 4 vCPUs (Intel Xeon).", "r²SCAN single point (4 atoms, 15×15×15 k-mesh): 17 s on 4 vCPUs (Intel Xeon).", "Together these used 14 vCPU-minutes."]}}